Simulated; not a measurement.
{"formula": "Cs4RbAu2H", "space_group": "C2/m", "property": "orbital make-up of the electronic states", "method": {"name": "r²SCAN, with Löwdin's projections of the states", "program": "our DFT code", "known_error": "In our tests on 61 crystals, our DFT code and VASP agreed within 0.05 eV on a centre and 1 point on a share nine times in ten, but another choice of orbitals often changes a share by 10 to 60% of itself, and typically moves a centre by 0.1 eV, or by 0.3 for an early metal's d and 0.7 for a metal's p."}, "notes": ["Our DFT code projects the states on free atoms' orbitals, made orthogonal by Löwdin's method, and our own script averages over energy, so counts and shares are approximate.", "A shell's centre is the mean energy of the middle 80% of its filled states, over all its element's atoms, and its marks are the means around their 10% and 90% points. Its count includes its share of the bonds, so a formally empty shell has one too.", "Energies are from the Fermi level, and states are counted down to −12 eV, or −17 for Cs 5p and Rb 4p. A shell may have gaps between its marks, so its centre is a mean and needn't be a level. Weight in a distant band can pull a mark far out, and the centre too.", "Densities of states are of both spins, and are converged to about 5%, except beside narrow peaks and in dips. Those at the Fermi level are averaged over about 0.1 eV, so beside a steep edge they take in its tail.", "The empty d shells of Cs and Rb aren't projected on, though those of Ca, Sr and Ba are. So the other atoms' figures take in part of that weight, and can read up to about a fifth higher than they would beside one of those three.", "These states are calculated without spin–orbit coupling, which would split Au 5d, Cs 5p and Rb 4p."], "caution": "Some of these results are doubtful; see the notes after them.", "values": {"filled_shells": {"Cs 5p": {"electrons_per_atom": 6.0, "centre_eV": -10.82, "lower_mark_eV": -11.1, "upper_mark_eV": -10.6}, "Rb 4p": {"electrons_per_atom": 6.0, "centre_eV": -13.27, "lower_mark_eV": -13.3, "upper_mark_eV": -13.2}, "Au 5d": {"electrons_per_atom": 9.9, "centre_eV": -4.12, "lower_mark_eV": -4.2, "upper_mark_eV": -4.1}, "H 1s": {"electrons_per_atom": 1.6, "centre_eV": -2.84, "lower_mark_eV": -3.2, "upper_mark_eV": -2.8}}, "states_at_the_fermi_level_per_eV_per_atom": 0.56, "mean_states_per_eV_per_atom_in_ranges_from_the_fermi_level": {"−1.5 to 0 eV": 0.17, "−0.3 to 0 eV": 0.49, "0 to 0.3 eV": 0.55, "0 to 1.5 eV": 0.76}, "shares_at_the_fermi_level_percent": {"H 1s": 2, "the rest": 98}, "states_at_the_fermi_level_per_eV_per_atom_of_its_element": {"Au 5d": 0.007, "H 1s": 0.072}}, "structure": {"cell": {"a": 16.209, "b": 4.67, "c": 12.526, "beta": 121.79}, "sites": [["Cs", "4i", 0.106, 0, 0.4307], ["Cs", "4i", 0.3174, 0, 0.2252], ["Rb", "2a", 0, 0, 0], ["Au", "4i", 0.3352, 0, 0.7393], ["H", "2d", 0, 0.5, 0.5]], "relaxed_in": "r²SCAN", "starting_structure": "a calculated one from the Alexandria database"}, "ground_state": {"method": "r²SCAN", "program": "our DFT code", "energy_above_hull_meV_per_atom": 49, "magnetic_order": "none"}, "notes_on_the_results": {"notes": ["Within 1.5 eV of the Fermi level the density of states, per eV and atom and averaged over about 0.1 eV, is highest (1.32) at the upper end of that range. Unaveraged, it is under 0.002, as in a gap or a very light band, from about −2.73 to −0.68 eV.", "The rest of the states lies in shells that aren't named, such as most elements' outer s, or in no orbital, as between the atoms. At the Fermi level it is so large that the named shells are a poor description. Most metals' empty p shells aren't projected on, so their neighbours' counts and shares take in part of that weight."]}, "run_times": {"this_property": ["Our DFT code, r²SCAN single point with density of states (8 atoms, 8×8×8 k-mesh, 15×15×15 k-mesh for the density of states): 3.5 min on 16 vCPUs (Intel Xeon)."]}}